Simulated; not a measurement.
{"formula": "LaPd4ZnAl2", "space_group": "R-3m", "property": "Bader charges", "method": {"name": "r²SCAN, with Bader's analysis of the density", "program": "our DFT code", "known_error": "In our tests on over 100 crystals, our DFT code's and VASP's mean charges of an element differed by 0.01 e in the median, and by about 0.3 e at most, in perchlorates, where our DFT code's match a calculation with all the electrons."}, "notes": ["Sites are numbered by element in the order of the structure's list, and are given only where an element's atoms differ by 0.05 e or more.", "A Bader charge is not an oxidation state: in a salt it's usually smaller, and in an alloy it also counts how the atoms share the space.", "Our own script averages the atoms' charges, and gives any maximum of the density on a bond between two like atoms of a non-metal or metalloid to those atoms.", "Electrons between the atoms, as in an electride, count as an atom's unless the density has a maximum there."], "structure": {"cell": {"a": 4.266, "c": 26.746}, "sites": [["La", "3a", 0, 0, 0], ["Pd", "6c", 0, 0, 0.1338], ["Pd", "6c", 0, 0, 0.4057], ["Zn", "3b", 0, 0, 0.5], ["Al", "6c", 0, 0, 0.2337]], "relaxed_in": "r²SCAN", "starting_structure": "a calculated one from the Alexandria database"}, "values": {"mean_charges_e": {"La": 1.56, "Pd": -1.34, "Zn": 0.46, "Al": 1.66}, "charges_of_unlike_sites_e": {"Pd1": -1.07, "Pd2": -1.6}, "mean_basin_volumes_Å3": {"La": 22.8, "Pd": 22.6, "Zn": 10.8, "Al": 8.3}}, "ground_state": {"method": "r²SCAN", "program": "our DFT code", "energy_above_hull_meV_per_atom": 42, "magnetic_order": "none"}, "run_times": {"this_property": ["Our DFT code, r²SCAN single point with Bader charges (8 atoms, 722 k-points): 21 s on 4 vCPUs (AMD EPYC)."]}}